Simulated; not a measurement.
{"subject": "A step of wet etching: the Si–N bond of SiF₃–N(SiH₃)₂, attacked in water by HF, with 2 further water molecules", "context": "The cluster is a free molecule that stands for one site of silicon nitride, with no lattice to hold it. The etchant is met in dilute HF. Clusters and etchants are crossed systematically, so this needn't be a workable etch, and one step's rate isn't a film's etch rate.", "cluster_smiles": "F[Si:1](F)(F)[N:2]([SiH3])[SiH3]", "etchant_smiles": "[FH:3]", "numbered_atoms": "1 is the centre, 2 leaves it, and 3 or an atom like it attacks. Protons on N, O, S and halogens are free to move, so the names are of the starting forms.", "total_charge": 0, "method": {"search": "A learned potential (OrbMol-v2), with a correction for the solvent that we fitted to DFT, searched at random for the complexes, intermediates and saddles, with protons passing directly or by way of the other molecules. It kept only paths on which the named etchant breaks the named bond, though a water may bind the centre too, and which leave the cluster's other bonds whole. So an attack by another of the molecules, on another bond or on a capping group may be faster. Most of that search ran on a quicker network that we taught to copy the potential, which then refined the lowest. All structures are closed shells, so no path by way of radicals, or of the solid's own electrons and holes, was searched.", "structures_and_vibrations": "B3LYP-D4 in PySCF, in a C-PCM continuum of water with SMD's radii (but at least 2 Å for metals), then converged the lowest candidates, followed each saddle downhill to both its ends by relaxations in short steps, and gave the vibrations, by differences of its forces. Its basis is def2-SVP on H to F, and def2-TZVP on heavier atoms without the main groups' f functions, with diffuse functions on N, chalcogens and halogens. Every structure, vibration and energy here is from DFT or beyond. ", "energies": "Final energies are single points by PySCF, in the def2-TZVPD basis with density fitting, in SMD's continuum of water at 25 °C, with SMD18's radii for Br and I and at least 2 Å for each metal. Elements past Kr have def2's scalar-relativistic core potentials, and there is no other relativity, no spin–orbit coupling and no counterpoise correction. The second continuum is C-PCM, with 1.2 times the van der Waals radii (1.32 Å for H, and at least 2.4 Å for metals) and no surface tensions. The values in a vacuum are on the same structures. There most ions with two or more negative charges don't bind their last electrons, which only the basis holds in. CCSD(T) is a composite estimate of its basis limit in a vacuum, with ωB97M-V's solvation energy added: Hartree–Fock in quadruple zeta, MP2's correlation extrapolated from triple and quadruple zeta (both by PySCF), and Psi4's DLPNO-CCSD(T) less its local MP2 in triple zeta, with its normal cut-offs, but for a tight one on pairs and looser ones on triples. The bases are jun-cc-pV(n+d)Z for H, B to F and Al to Cl, cc-pwCVnZ for the d block, and aug-cc-pwCVnZ less its highest diffuse shell for the heavier p block, with core potentials from Cu on. The d block's outer cores and the heavier p block's d shells are correlated, and other cores are frozen. On 14 small reactions of ours, the local approximation was 0.014 eV (0.6% of their mean size) from canonical CCSD(T) on average, and at most 0.04 eV (3%), and bound every complex a little too weakly.", "charges_and_bond_orders": "Charges, Wiberg's bond orders (both in intrinsic atomic orbitals) and frontier levels are ωB97M-V's in SMD. Atoms are numbered by their lines in that point's own structure, and angles are in degrees.", "free_energies": "A free energy adds to each method's energy the zero-point and thermal terms of a rigid rotor and harmonic oscillator, with Grimme's free-rotor entropy for soft modes, at 1 mol/L. Each state is the lowest arrangement that was found for it, with no symmetry number or entropy of conformers, so values are for one bond. Changes of conformer and of hydrogen bonds, the moves of protons away from an intermediate's centre or within the reactants' and products' complexes, and a metal's uptake of water are all taken to be fast.", "barriers_and_rates": "The barrier is the largest rise in free energy along the path, from the separate reactants, their complex, or any intermediate that is reached before that rise's top. B3LYP-D4, with estimated thermal terms, judges which minima off the path are so reached. But where such a minimum seemed deep enough to raise the barrier, and its way in lay within about 30 kJ/mol of that top, ωB97M-V at 25 °C settles it for all methods. Every method's barrier is along the path that is lowest by ωB97M-V, which needn't be its own lowest. Rates are Eyring's, with no tunnelling or recrossing. The continuum is that of pure water at 25 °C at every temperature, which is a rough stand-in for a hot or concentrated bath, and its own entropy is counted in the energy. Bringing molecules together costs a gas's entropy here, so a barrier from the separate reactants probably grows too fast with temperature, by roughly 15 kJ/mol in 100 K, and these rates give no reliable activation energy."}, "known_errors": "These calculations missed their check against measurements, in every method. On 31 measured rates of molecules in water, ωB97M-V's barriers are 13 kJ/mol (17%) off on average, which is over a hundredfold in rate. It orders 49 of 53 clearly different pairs of molecules' rates rightly, but its differences are about as far off as the measured ones are large. Against 19 etch rates of Si, Ge and their compounds, each taken as one site's barrier, it's 27 kJ/mol (30%) off, and orders only 16 of 21 clear pairs rightly, so it doesn't predict selectivities. Its 22 activation energies are 30 kJ/mol (51%) too low on average. No molecule tested an oxidation, fluoride's attack on Si, or any bond of Si or Ge but Si–O, and nothing tested HfO₂, ZrO₂, a low-k film or any III–V compound but AlN. For Si–N bonds, ωB97M-V's barriers are 38 kJ/mol (40%) too low on average against six etch rates of silicon nitride, and they wrongly make it faster than silica in dilute HF. In our own tests, three new searches in place of the one, with an earlier and less thorough way of following them up, moved 102 barriers by 4 kJ/mol (6%) on average, 13 of them by over 10, and by at most 26. Converging and vibrating the structures again in a triple-zeta basis on every atom moved 21 smaller cases' barriers by 1.2 kJ/mol (1.4%) on average, and by at most 4. The forces leave out the grid's response. Adding it, on a finer grid, moved 34 structures' free energies by 0.3 kJ/mol on average (0.4% of a typical barrier), and by at most 3.", "separate_reactants": {"about": "The zero of every level is the cluster alone at 1 mol/L, and the etchant together with its waters at 1 mol/L, each in the continuum.", "cluster": {"centre": "Si2", "centre's_charge": 2.08, "centre's_neighbours": [{"atoms": "Si2–N5", "group": "N(Si)(Si), which leaves", "length_ang": 1.675, "bond_order": 0.83, "charge": -1.36, "hydrogen_bonds_accepted": 0}, {"atoms": "Si2–F1", "group": "F", "length_ang": 1.591, "bond_order": 0.66, "charge": -0.56, "hydrogen_bonds_accepted": 0, "angle_from_the_leaving_atom": 114}, {"atoms": "Si2–F3", "group": "F", "length_ang": 1.592, "bond_order": 0.65, "charge": -0.56, "hydrogen_bonds_accepted": 0, "angle_from_the_leaving_atom": 110}, {"atoms": "Si2–F4", "group": "F", "length_ang": 1.592, "bond_order": 0.66, "charge": -0.56, "hydrogen_bonds_accepted": 0, "angle_from_the_leaving_atom": 114}], "highest_filled_eV": -10.519, "lowest_empty_eV": 0.73}, "etchant_with_its_waters": {"molecules": "HF + 2 H₂O", "highest_filled_eV": -11.916}}, "mechanism": "associative: the centre takes a new group, and the bond breaks afterwards", "lowest_path_found": [{"point": "the reactants' complex", "molecules": "Si₃H₆NF₃ + HF + 2 H₂O", "free_energy_at_25_C_kJ_per_mol": {"ωB97M-V": 27.6, "PBE0-D3(BJ)": 30.8, "r²SCAN-D4": 24.7, "LC-ωPBE-D3(BJ)": 31.6, "CCSD(T)": 33.3, "ωB97M-V in C-PCM": 34.6}, "energy_without_thermal_terms_by_ωB97M-V_kJ_per_mol": -25.8, "centre": "Si2", "centre's_charge": 2.05, "centre's_neighbours": [{"atoms": "Si2–N5", "group": "N(Si)(Si), which leaves", "length_ang": 1.677, "bond_order": 0.83, "charge": -1.35, "hydrogen_bonds_accepted": 0}, {"atoms": "Si2–F1", "group": "F", "length_ang": 1.596, "bond_order": 0.64, "charge": -0.56, "hydrogen_bonds_accepted": 0, "angle_from_the_leaving_atom": 116}, {"atoms": "Si2–F3", "group": "F", "length_ang": 1.6, "bond_order": 0.64, "charge": -0.57, "hydrogen_bonds_accepted": 0, "angle_from_the_leaving_atom": 110}, {"atoms": "Si2–F4", "group": "F", "length_ang": 1.587, "bond_order": 0.66, "charge": -0.56, "hydrogen_bonds_accepted": 0, "angle_from_the_leaving_atom": 114}]}, {"point": "saddle 1", "what": "Between the two ends of its descents, Si2–F8 forms and H21 moves from F8 to O10.", "unstable_mode_per_cm": "184i", "that_mode_mostly_changes": ["Si2–F8", "O10–H21", "F8–H21"], "free_energy_at_25_C_kJ_per_mol": {"ωB97M-V": 32.2, "PBE0-D3(BJ)": 36.2, "r²SCAN-D4": 26.1, "LC-ωPBE-D3(BJ)": 35.1, "CCSD(T)": 45.3, "ωB97M-V in C-PCM": 42.7}, "energy_without_thermal_terms_by_ωB97M-V_kJ_per_mol": -23.1, "centre": "Si2", "centre's_charge": 2.03, "centre's_neighbours": [{"atoms": "Si2–N5", "group": "N(Si)(Si), which leaves", "length_ang": 1.687, "bond_order": 0.81, "charge": -1.35, "hydrogen_bonds_accepted": 0}, {"atoms": "Si2–F1", "group": "F", "length_ang": 1.623, "bond_order": 0.6, "charge": -0.59, "hydrogen_bonds_accepted": 0, "angle_from_the_leaving_atom": 104}, {"atoms": "Si2–F3", "group": "F", "length_ang": 1.599, "bond_order": 0.64, "charge": -0.57, "hydrogen_bonds_accepted": 0, "angle_from_the_leaving_atom": 120}, {"atoms": "Si2–F4", "group": "F", "length_ang": 1.595, "bond_order": 0.65, "charge": -0.57, "hydrogen_bonds_accepted": 0, "angle_from_the_leaving_atom": 118}, {"atoms": "Si2–F8", "group": "FH", "length_ang": 2.354, "bond_order": 0.15, "charge": -0.56, "hydrogen_bonds_accepted": 0, "angle_from_the_leaving_atom": 83}], "other_changing_bonds": [{"atoms": "F8–H21", "length_ang": 1.124, "bond_order": 0.42}, {"atoms": "O10–H21", "length_ang": 1.225, "bond_order": 0.4}]}, {"point": "intermediate 1", "what": "an adduct", "molecules": "Si₃H₆NF₄⁻ + H₃O⁺ + H₂O", "free_energy_at_25_C_kJ_per_mol": {"ωB97M-V": 10.2, "PBE0-D3(BJ)": 15.3, "r²SCAN-D4": 4.7, "LC-ωPBE-D3(BJ)": 14.9, "CCSD(T)": 22.9, "ωB97M-V in C-PCM": 32.2}, "energy_without_thermal_terms_by_ωB97M-V_kJ_per_mol": -56.8, "centre": "Si2", "centre's_charge": 2.0, "centre's_neighbours": [{"atoms": "Si2–N5", "group": "N(Si)(Si), which leaves", "length_ang": 1.729, "bond_order": 0.75, "charge": -1.34, "hydrogen_bonds_accepted": 0}, {"atoms": "Si2–F1", "group": "F", "length_ang": 1.647, "bond_order": 0.58, "charge": -0.58, "hydrogen_bonds_accepted": 1, "angle_from_the_leaving_atom": 122}, {"atoms": "Si2–F3", "group": "F", "length_ang": 1.631, "bond_order": 0.61, "charge": -0.59, "hydrogen_bonds_accepted": 0, "angle_from_the_leaving_atom": 123}, {"atoms": "Si2–F4", "group": "F", "length_ang": 1.689, "bond_order": 0.51, "charge": -0.62, "hydrogen_bonds_accepted": 0, "angle_from_the_leaving_atom": 93}, {"atoms": "Si2–F8", "group": "F", "length_ang": 1.752, "bond_order": 0.45, "charge": -0.58, "hydrogen_bonds_accepted": 1, "angle_from_the_leaving_atom": 91}]}, {"point": "saddle 2", "what": "Between the two ends of its descents, H17 moves from O9 to N5 and H19 moves from O10 to O9.", "unstable_mode_per_cm": "1026i", "that_mode_mostly_changes": ["N5–H17", "O9–H17"], "free_energy_at_25_C_kJ_per_mol": {"ωB97M-V": 27.9, "PBE0-D3(BJ)": 27.4, "r²SCAN-D4": 16.0, "LC-ωPBE-D3(BJ)": 27.1, "CCSD(T)": 40.5, "ωB97M-V in C-PCM": 40.5}, "energy_without_thermal_terms_by_ωB97M-V_kJ_per_mol": -32.4, "centre": "Si2", "centre's_charge": 2.02, "centre's_neighbours": [{"atoms": "Si2–N5", "group": "N(Si)(Si), which leaves", "length_ang": 1.805, "bond_order": 0.61, "charge": -1.23, "hydrogen_bonds_accepted": 1}, {"atoms": "Si2–F1", "group": "F", "length_ang": 1.682, "bond_order": 0.52, "charge": -0.61, "hydrogen_bonds_accepted": 0, "angle_from_the_leaving_atom": 92}, {"atoms": "Si2–F3", "group": "F", "length_ang": 1.627, "bond_order": 0.62, "charge": -0.59, "hydrogen_bonds_accepted": 0, "angle_from_the_leaving_atom": 119}, {"atoms": "Si2–F4", "group": "F", "length_ang": 1.707, "bond_order": 0.49, "charge": -0.61, "hydrogen_bonds_accepted": 1, "angle_from_the_leaving_atom": 89}, {"atoms": "Si2–F8", "group": "F", "length_ang": 1.626, "bond_order": 0.62, "charge": -0.59, "hydrogen_bonds_accepted": 0, "angle_from_the_leaving_atom": 121}], "other_changing_bonds": [{"atoms": "N5–H17", "length_ang": 1.315, "bond_order": 0.41}, {"atoms": "O9–H17", "length_ang": 1.219, "bond_order": 0.42}]}, {"point": "intermediate 2", "what": "an adduct", "molecules": "Si₃H₇NF₄ + 2 H₂O", "free_energy_at_25_C_kJ_per_mol": {"ωB97M-V": 0.5, "PBE0-D3(BJ)": 6.7, "r²SCAN-D4": -1.8, "LC-ωPBE-D3(BJ)": 3.5, "CCSD(T)": 6.3, "ωB97M-V in C-PCM": 7.7}, "energy_without_thermal_terms_by_ωB97M-V_kJ_per_mol": -60.7, "centre": "Si2", "centre's_charge": 2.05, "centre's_neighbours": [{"atoms": "Si2–N5", "group": "NH(Si)(Si), which leaves", "length_ang": 1.948, "bond_order": 0.47, "charge": -1.12, "hydrogen_bonds_accepted": 0}, {"atoms": "Si2–F1", "group": "F", "length_ang": 1.624, "bond_order": 0.6, "charge": -0.58, "hydrogen_bonds_accepted": 0, "angle_from_the_leaving_atom": 88}, {"atoms": "Si2–F3", "group": "F", "length_ang": 1.631, "bond_order": 0.59, "charge": -0.57, "hydrogen_bonds_accepted": 1, "angle_from_the_leaving_atom": 88}, {"atoms": "Si2–F4", "group": "F", "length_ang": 1.618, "bond_order": 0.61, "charge": -0.58, "hydrogen_bonds_accepted": 0, "angle_from_the_leaving_atom": 88}, {"atoms": "Si2–F8", "group": "F", "length_ang": 1.653, "bond_order": 0.58, "charge": -0.61, "hydrogen_bonds_accepted": 0, "angle_from_the_leaving_atom": 179}]}, {"point": "saddle 3", "what": "Between the two ends of its descents, Si2–O9 forms.", "unstable_mode_per_cm": "68i", "that_mode_mostly_changes": ["Si2–O9"], "free_energy_at_25_C_kJ_per_mol": {"ωB97M-V": 11.5, "PBE0-D3(BJ)": 21.7, "r²SCAN-D4": 10.1, "LC-ωPBE-D3(BJ)": 17.5, "CCSD(T)": 19.2, "ωB97M-V in C-PCM": 16.0}, "energy_without_thermal_terms_by_ωB97M-V_kJ_per_mol": -53.8, "centre": "Si2", "centre's_charge": 2.04, "centre's_neighbours": [{"atoms": "Si2–N5", "group": "NH(Si)(Si), which leaves", "length_ang": 1.954, "bond_order": 0.47, "charge": -1.11, "hydrogen_bonds_accepted": 0}, {"atoms": "Si2–F1", "group": "F", "length_ang": 1.652, "bond_order": 0.58, "charge": -0.61, "hydrogen_bonds_accepted": 0, "angle_from_the_leaving_atom": 174}, {"atoms": "Si2–F3", "group": "F", "length_ang": 1.627, "bond_order": 0.6, "charge": -0.59, "hydrogen_bonds_accepted": 0, "angle_from_the_leaving_atom": 87}, {"atoms": "Si2–F4", "group": "F", "length_ang": 1.633, "bond_order": 0.58, "charge": -0.58, "hydrogen_bonds_accepted": 0, "angle_from_the_leaving_atom": 87}, {"atoms": "Si2–F8", "group": "F", "length_ang": 1.623, "bond_order": 0.59, "charge": -0.59, "hydrogen_bonds_accepted": 0, "angle_from_the_leaving_atom": 91}, {"atoms": "Si2–O9", "group": "OH₂", "length_ang": 2.991, "bond_order": 0.05, "charge": -0.74, "hydrogen_bonds_accepted": 1, "angle_from_the_leaving_atom": 89}]}, {"point": "intermediate 3", "what": "an adduct", "molecules": "Si₃H₉NOF₄ + H₂O", "free_energy_at_25_C_kJ_per_mol": {"ωB97M-V": -27.6, "PBE0-D3(BJ)": -14.1, "r²SCAN-D4": -27.7, "LC-ωPBE-D3(BJ)": -24.8, "CCSD(T)": -14.2, "ωB97M-V in C-PCM": -17.5}, "energy_without_thermal_terms_by_ωB97M-V_kJ_per_mol": -100.3, "centre": "Si2", "centre's_charge": 1.98, "centre's_neighbours": [{"atoms": "Si2–N5", "group": "NH(Si)(Si), which leaves", "length_ang": 2.003, "bond_order": 0.41, "charge": -1.09, "hydrogen_bonds_accepted": 0}, {"atoms": "Si2–F1", "group": "F", "length_ang": 1.673, "bond_order": 0.53, "charge": -0.61, "hydrogen_bonds_accepted": 0, "angle_from_the_leaving_atom": 89}, {"atoms": "Si2–F3", "group": "F", "length_ang": 1.668, "bond_order": 0.55, "charge": -0.63, "hydrogen_bonds_accepted": 0, "angle_from_the_leaving_atom": 177}, {"atoms": "Si2–F4", "group": "F", "length_ang": 1.678, "bond_order": 0.51, "charge": -0.62, "hydrogen_bonds_accepted": 0, "angle_from_the_leaving_atom": 88}, {"atoms": "Si2–F8", "group": "F", "length_ang": 1.674, "bond_order": 0.53, "charge": -0.63, "hydrogen_bonds_accepted": 0, "angle_from_the_leaving_atom": 87}, {"atoms": "Si2–O10", "group": "OH₂", "length_ang": 1.871, "bond_order": 0.41, "charge": -0.7, "hydrogen_bonds_accepted": 0, "angle_from_the_leaving_atom": 86}]}, {"point": "held point 1", "what": "No lower saddle was found for this part, in which Si2–N5 breaks. In its place this is the structure relaxed with Si2–N5 held apart, from which DFT falls to the bonded side when it's let go.", "force_left_on_that_bond_eV_per_ang": 0.01, "free_energy_at_25_C_kJ_per_mol": {"ωB97M-V": -8.1, "PBE0-D3(BJ)": -2.0, "r²SCAN-D4": -15.6, "LC-ωPBE-D3(BJ)": -5.2, "CCSD(T)": 1.4, "ωB97M-V in C-PCM": 5.3}, "energy_without_thermal_terms_by_ωB97M-V_kJ_per_mol": -65.7, "centre": "Si2", "centre's_charge": 2.08, "centre's_neighbours": [{"atoms": "Si2–N5", "group": "NH(Si)(Si), which leaves", "length_ang": 3.42, "bond_order": 0, "charge": -1.18, "hydrogen_bonds_accepted": 0}, {"atoms": "Si2–F1", "group": "F", "length_ang": 1.63, "bond_order": 0.61, "charge": -0.59, "hydrogen_bonds_accepted": 0, "angle_from_the_leaving_atom": 66}, {"atoms": "Si2–F3", "group": "F", "length_ang": 1.617, "bond_order": 0.61, "charge": -0.59, "hydrogen_bonds_accepted": 0, "angle_from_the_leaving_atom": 175}, {"atoms": "Si2–F4", "group": "F", "length_ang": 1.656, "bond_order": 0.55, "charge": -0.62, "hydrogen_bonds_accepted": 0, "angle_from_the_leaving_atom": 81}, {"atoms": "Si2–F8", "group": "F", "length_ang": 1.663, "bond_order": 0.55, "charge": -0.63, "hydrogen_bonds_accepted": 0, "angle_from_the_leaving_atom": 88}, {"atoms": "Si2–O9", "group": "OH₂", "length_ang": 1.748, "bond_order": 0.53, "charge": -0.71, "hydrogen_bonds_accepted": 0, "angle_from_the_leaving_atom": 73}]}, {"point": "the products' complex", "molecules": "SiHOF₄⁻ + Si₂H₈N⁺ + H₂O", "free_energy_at_25_C_kJ_per_mol": {"ωB97M-V": -31.6, "PBE0-D3(BJ)": -24.1, "r²SCAN-D4": -35.2, "LC-ωPBE-D3(BJ)": -28.8, "CCSD(T)": -25.8, "ωB97M-V in C-PCM": -27.1}, "energy_without_thermal_terms_by_ωB97M-V_kJ_per_mol": -95.1, "centre": "Si2", "centre's_charge": 2.05, "centre's_neighbours": [{"atoms": "Si2–N5", "group": "NH₂(Si)(Si), which leaves", "length_ang": 3.75, "bond_order": 0, "charge": -0.95, "hydrogen_bonds_accepted": 0}, {"atoms": "Si2–F1", "group": "F", "length_ang": 1.637, "bond_order": 0.59, "charge": -0.61, "hydrogen_bonds_accepted": 0}, {"atoms": "Si2–F3", "group": "F", "length_ang": 1.691, "bond_order": 0.53, "charge": -0.65, "hydrogen_bonds_accepted": 0}, {"atoms": "Si2–F4", "group": "F", "length_ang": 1.7, "bond_order": 0.5, "charge": -0.64, "hydrogen_bonds_accepted": 0}, {"atoms": "Si2–F8", "group": "F", "length_ang": 1.637, "bond_order": 0.59, "charge": -0.61, "hydrogen_bonds_accepted": 0}, {"atoms": "Si2–O9", "group": "OH", "length_ang": 1.658, "bond_order": 0.7, "charge": -0.89, "hydrogen_bonds_accepted": 1}]}], "barrier": {"at_25_C_kJ_per_mol": {"ωB97M-V": 32.2, "PBE0-D3(BJ)": 36.2, "r²SCAN-D4": 26.1, "LC-ωPBE-D3(BJ)": 35.1, "CCSD(T)": 45.3, "ωB97M-V in C-PCM": 42.7}, "range_over_the_methods_kJ_per_mol": 19.2, "that_range_as_percent_of_ωB97M-V's_barrier": 60, "by_ωB97M-V_it_runs": "from the separate reactants to saddle 1", "its_parts_by_ωB97M-V_kJ_per_mol": {"energy_in_a_vacuum": -19.0, "the_continuum": -4.1, "zero_point_energy": 2.6, "thermal_enthalpy": -1.2, "minus_T_times_entropy": 53.9}, "the_same_rise_by_the_structures'_B3LYP-D4_kJ_per_mol": 40.3}, "rates": [{"celsius": 25, "barrier_by_ωB97M-V_kJ_per_mol": 32.2, "log10_of_the_rate_per_second_with_1_mol_per_L_of_etchant": {"ωB97M-V": 7.1, "PBE0-D3(BJ)": 6.4, "r²SCAN-D4": 8.2, "LC-ωPBE-D3(BJ)": 6.6, "CCSD(T)": 4.9, "ωB97M-V in C-PCM": 5.3}, "log10_of_the_dilute_rate_constant_from_the_separate_reactants_by_ωB97M-V_L_per_mol_s": 7.1}, {"celsius": 80, "barrier_by_ωB97M-V_kJ_per_mol": 42.4, "log10_of_the_rate_per_second_with_1_mol_per_L_of_etchant": {"ωB97M-V": 6.6, "PBE0-D3(BJ)": 6.0, "r²SCAN-D4": 7.5, "LC-ωPBE-D3(BJ)": 6.2, "CCSD(T)": 4.6, "ωB97M-V in C-PCM": 5.0}}], "net_reaction": {"about": "That bond's reaction with the neutral reagent, between separate molecules in the continuum with no explicit water, each at 1 mol/L but for water, which is pure. Against eight measured equilibria, ωB97M-V's net reactions are 28 kJ/mol (109%) too favourable for the four in which HF replaces a borate's OH, and 6 (47%) off on average for the rest. Against the NBS tables (Wagman et al., J. Phys. Chem. Ref. Data 11, Suppl. 2, 1982), ωB97M-V in SMD hydrates a lone HF 14 kJ/mol (43%) too weakly, and a water 4 kJ/mol (16%) too strongly, which by itself makes the side with HF too high.", "smiles": "F + F[Si](F)(F)N([SiH3])[SiH3] >> F[Si](F)(F)F + [SiH3]N[SiH3]", "free_energy_at_25_C_kJ_per_mol": {"ωB97M-V": -50.0, "PBE0-D3(BJ)": -47.3, "r²SCAN-D4": -57.0, "LC-ωPBE-D3(BJ)": -43.2, "CCSD(T)": -53.4, "ωB97M-V in C-PCM": -51.4}, "energy_without_thermal_terms_by_ωB97M-V_kJ_per_mol": -40.1}, "other_saddles_or_held_points": {"about": "These are the structures' own B3LYP-D4 energies, with no thermal terms, above the reactants' complex. None is on the paths above.", "list": [{"between": ["the products' complex", "intermediate 2"], "is_a_saddle": true, "energy_kJ_per_mol": 7.2, "changing_bonds_ang": ["Si–N 2.75"]}]}, "starts_in_the_search": 11290, "series": ["Si–N(SiH₃)₂, with NH₂ or F on the centre, in which what changes is the number of F groups on the centre", "SiF₃ bound to N, in which what changes is the group that leaves", "SiF₃ bound to SiH₃ through a bridge, in which what changes is the bridge", "SiF₃–N(SiH₃)₂ with each etchant"], "structures_ang": {"the separate cluster": ["F -1.927 -1.935 0.408", "Si -1.650 -0.385 0.175", "F -2.467 0.034 -1.125", "F -2.358 0.335 1.406", "N -0.030 0.000 -0.006", "Si 1.137 -0.373 1.275", "Si 0.601 0.782 -1.466", "H 1.771 0.876 1.752", "H 2.174 -1.291 0.753", "H 0.373 -1.018 2.368", "H 2.046 0.982 -1.212", "H 0.401 -0.089 -2.646", "H -0.073 2.082 -1.682"], "the reactants' complex": ["F -0.882 1.812 1.028", "Si -0.967 1.622 -0.554", "F -0.437 3.028 -1.101", "F -2.504 1.578 -0.947", "N -0.052 0.367 -1.186", "Si -0.706 -1.120 -1.892", "Si 1.716 0.500 -1.233", "F -2.228 -0.727 0.728", "O -0.389 -1.678 2.001", "O 1.280 0.365 2.531", "H 0.106 -1.378 -3.108", "H -0.534 -2.268 -0.976", "H -2.122 -0.927 -2.257", "H 2.283 -0.803 -0.817", "H 2.114 1.576 -0.300", "H 2.171 0.819 -2.605", "H -1.467 -1.128 1.258", "H 0.095 -2.305 1.439", "H 0.260 -0.952 2.211", "H 0.771 1.162 2.311", "H 1.494 0.458 3.473"], "saddle 1": ["F 2.415 2.060 0.045", "Si 1.322 1.153 0.831", "F 0.139 2.225 0.919", "F 2.060 0.983 2.235", "N 1.149 -0.207 -0.153", "Si 0.778 -1.825 0.440", "Si 1.437 -0.058 -1.888", "F -0.278 0.030 2.142", "O -2.421 0.757 -1.187", "O -2.487 0.328 1.407", "H 1.410 -2.743 -0.543", "H -0.672 -2.117 0.453", "H 1.391 -2.070 1.761", "H 2.859 -0.293 -2.231", "H 0.598 -1.073 -2.567", "H 1.034 1.295 -2.333", "H -2.157 -0.026 -1.695", "H -1.758 1.432 -1.407", "H -2.471 0.467 0.408", "H -3.008 -0.477 1.567", "H -1.339 0.159 1.797"], "intermediate 1": ["F -1.978 0.236 0.535", "Si -1.236 0.241 -0.935", "F -2.132 -0.337 -2.169", "F -1.833 1.797 -1.210", "N 0.412 0.728 -1.129", "Si 1.689 -0.461 -1.280", "Si 0.780 2.442 -1.208", "F -0.754 -1.412 -0.609", "O -0.145 -2.393 1.701", "O -0.914 -0.467 3.037", "H 2.922 0.255 -1.689", "H 1.978 -1.161 -0.004", "H 1.387 -1.469 -2.323", "H 0.212 3.184 -0.058", "H 0.327 3.075 -2.471", "H 2.256 2.579 -1.141", "H -0.365 -2.086 0.773", "H -0.456 -1.588 2.352", "H 0.826 -2.477 1.751", "H -1.419 0.015 2.353", "H -1.558 -0.702 3.726"], "saddle 2": ["F 0.962 2.517 -0.814", "Si 1.217 1.235 0.245", "F 0.587 2.105 1.467", "F 1.498 -0.052 1.331", "N 0.128 0.161 -0.712", "Si 0.774 -1.515 -0.935", "Si -0.648 0.866 -2.182", "F 2.814 1.300 -0.053", "O -1.844 -0.269 0.818", "O -0.594 -0.912 2.998", "H 2.248 -1.478 -0.975", "H 0.274 -2.378 0.153", "H 0.255 -1.985 -2.239", "H -1.551 -0.192 -2.688", "H -1.457 2.037 -1.793", "H 0.364 1.182 -3.209", "H -0.896 -0.034 0.088", "H -2.364 0.542 0.958", "H -1.465 -0.542 1.722", "H -0.596 -1.864 3.189", "H 0.293 -0.725 2.633"], "intermediate 2": ["F 1.305 -0.994 -2.290", "Si 0.596 -1.457 -0.905", "F -1.029 -1.540 -0.798", "F 1.479 -1.680 0.433", "N 0.461 0.427 -0.428", "Si 2.007 1.357 -0.648", "Si -0.971 1.290 -1.149", "F 0.697 -3.053 -1.324", "O -2.182 -1.484 1.963", "O -0.207 0.403 2.304", "H 1.992 1.903 -2.019", "H 1.992 2.440 0.356", "H 3.142 0.439 -0.436", "H -0.647 2.733 -1.108", "H -1.117 0.830 -2.542", "H -2.151 0.993 -0.320", "H 0.266 0.427 0.611", "H -2.009 -2.315 2.431", "H -2.060 -1.701 1.024", "H -0.944 -0.254 2.273", "H -0.620 1.237 2.575"], "saddle 3": ["F 0.151 -1.895 -2.589", "Si -0.309 -1.025 -1.261", "F -0.008 0.375 -2.034", "F 0.473 -2.070 -0.280", "N -0.652 0.055 0.330", "Si -2.122 1.119 0.207", "Si -0.622 -0.860 1.902", "F -1.881 -1.417 -1.358", "O 2.579 -0.270 -1.070", "O 1.664 1.651 0.653", "H -1.853 2.304 1.047", "H -3.252 0.336 0.747", "H -2.345 1.498 -1.199", "H 0.778 -1.141 2.264", "H -1.236 0.048 2.899", "H -1.447 -2.071 1.750", "H 3.194 -0.938 -0.730", "H 2.948 -0.005 -1.927", "H 2.158 1.074 0.025", "H 1.617 2.517 0.221", "H 0.167 0.714 0.401"], "intermediate 3": ["F 0.530 -1.394 1.983", "Si -0.311 -0.129 1.283", "F -1.549 -0.185 2.399", "F -1.126 -1.138 0.219", "N 1.135 0.015 -0.096", "Si 0.653 -0.571 -1.747", "Si 2.726 -0.661 0.465", "F 0.518 1.043 2.145", "O -3.401 1.002 -0.797", "O -1.138 1.290 0.386", "H 1.757 -0.163 -2.648", "H 0.568 -2.041 -1.713", "H -0.595 0.086 -2.167", "H 2.659 -2.129 0.344", "H 3.024 -0.199 1.829", "H 3.739 -0.132 -0.478", "H 1.281 1.031 -0.192", "H -3.275 0.614 -1.679", "H -3.989 0.383 -0.334", "H -1.165 2.133 0.867", "H -2.041 1.145 -0.069"], "held point 1": ["F -1.331 -2.264 -0.997", "Si -1.042 -0.899 -1.840", "F -1.916 -0.874 -3.200", "F -2.150 -0.078 -0.923", "N 0.561 -1.055 1.177", "Si 2.104 -0.334 0.874", "Si -0.692 -0.489 2.231", "F 0.294 -1.605 -2.533", "O -0.058 0.539 -1.701", "O -0.624 2.620 -0.520", "H 3.174 -0.825 1.786", "H 1.958 1.128 1.077", "H 2.541 -0.615 -0.517", "H -0.901 0.962 1.995", "H -1.936 -1.244 1.959", "H -0.363 -0.649 3.675", "H -0.711 2.437 0.432", "H 0.479 -2.040 0.914", "H 0.821 0.570 -2.115", "H -0.310 1.454 -1.181", "H 0.102 3.262 -0.593"], "the products' complex": ["F -2.558 -1.962 -1.002", "Si -1.273 -1.079 -1.500", "F -0.730 -2.391 -2.418", "F -1.855 0.240 -0.599", "N 0.330 0.907 1.248", "Si 0.904 2.367 0.304", "Si -1.265 1.042 2.148", "F -1.468 -0.204 -2.870", "O 0.131 -1.016 -0.620", "O 2.155 -2.768 -0.984", "H 0.868 3.502 1.247", "H 2.271 2.046 -0.148", "H -0.047 2.528 -0.807", "H -1.866 -0.300 2.196", "H -0.882 1.518 3.492", "H -2.072 2.051 1.442", "H 2.151 -3.196 -1.855", "H 0.271 0.096 0.549", "H 0.851 -1.671 -0.807", "H 3.020 -2.332 -0.931", "H 1.064 0.622 1.914"]}, "run_times": ["search by a learned potential (OrbMol-v2) plus a model of solvation, 3 runs (8 to 21 atoms): 105 to 1,062 s each on 16 vCPUs (AMD EPYC, Intel Xeon).", "convergence of saddles, with the descents to their ends, by B3LYP-D4 in C-PCM water, in PySCF, 5 runs (21 atoms): 271 to 614 s each on 8 vCPUs (AMD EPYC, Intel Xeon).", "relaxation of the lowest candidates by B3LYP-D4 in C-PCM water, in PySCF, 5 runs (21 atoms): 204 to 346 s each on 8 vCPUs (AMD EPYC, Intel Xeon).", "vibrations by B3LYP-D4 in C-PCM water, in PySCF, 10 runs (13 to 21 atoms): 154 to 502 s each on 16 vCPUs (AMD EPYC, Intel Xeon).", "def2-TZVPD single points in PySCF, in four functionals in SMD water, and in ωB97M-V also in C-PCM and a vacuum, 15 runs (2 to 21 atoms): 11 to 618 s each on 4 vCPUs (AMD EPYC, Intel Xeon).", "relaxation of the lowest candidates by B3LYP-D4 in C-PCM water, in PySCF, 5 runs (2 to 13 atoms): 12 to 225 s each on 4 vCPUs (AMD EPYC, Intel Xeon).", "vibrations by B3LYP-D4 in C-PCM water, in PySCF, 4 runs (2 to 10 atoms): 7 to 86 s each on 4 vCPUs (AMD EPYC).", "search by a learned potential (OrbMol-v2) plus a model of solvation, 3 runs (2 to 10 atoms): 11 to 133 s each on 4 vCPUs (AMD EPYC, Intel Xeon)."]}